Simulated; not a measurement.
{"formula": "NaV5S8", "space_group": "Cm", "property": "refractive index and optical absorption", "method": {"name": "r²SCAN by independent particles, moved to HSE06's gap, without excitons, local fields, phonons or spin–orbit coupling", "program": "dft", "known_error": "We have no test on magnets, and in our tests on 54 other crystals with direct gaps over 1.2 eV, it missed the refractive index measured below the gap by 3% on average."}, "notes": ["HSE06 can open a false gap in a magnetic chalcogenide, pnictide or intermetallic compound of V, Cr, Fe, Co or Ni that is really a metal, or make a real gap far too wide: in one of our tests three times the measured one.", "The onsets share the error of HSE06's gap. In our tests on 44 magnetic insulators of 3d metals, HSE06 missed the measured gap, mostly an edge of absorption, by 0.7 eV on average, and was usually too wide.", "Coordinates of k are in the reciprocal axes of the conventional cell.", "The remaining notes are on the crystal's structure and ground state.", "r²SCAN can choose the wrong magnetic order, or give one to a crystal that really has none."], "caution": "Some of these results are doubtful; see the notes after them.", "structure": {"cell": {"a": 17.712, "b": 3.488, "c": 8.46, "beta": 106.18}, "sites": [["Na", "2a", 0, 0, 0], ["V", "2a", 0.1349, 0, 0.4676], ["V", "2a", 0.191, 0, 0.8474], ["V", "2a", 0.4748, 0, 0.5054], ["V", "2a", 0.7689, 0, 0.1481], ["V", "2a", 0.8336, 0, 0.528], ["S", "2a", 0.0576, 0, 0.6551], ["S", "2a", 0.2455, 0, 0.344], ["S", "2a", 0.3176, 0, 0.0107], ["S", "2a", 0.4026, 0, 0.7015], ["S", "2a", 0.5593, 0, 0.3074], ["S", "2a", 0.6418, 0, 0.9858], ["S", "2a", 0.7206, 0, 0.656], ["S", "2a", 0.9045, 0, 0.3372]], "relaxed_in": "r²SCAN", "starting_structure": "a calculated one from the Alexandria database"}, "values": {"refractive_index_at_long_wavelengths": 3.34, "electronic_permittivity": 11.2, "refractive_index_at_589_nm": 3.45, "refractive_index_at_589_nm_by_polarisation": {"along b": 3.09, "at 8° from c": 3.37, "nearly perpendicular to the bc plane": 3.85}, "birefringence_at_long_wavelengths": 0.254, "birefringence_at_589_nm": 0.761, "abbe_number": null, "onset_of_direct_absorption_at_1_per_μm_eV": 1.29, "onset_above_band_gap_eV": 0.0, "onset_of_direct_absorption_at_10_per_μm_eV": 1.5, "direct_absorption_at_589_nm_per_μm": 25, "efficiency_of_an_ideal_solar_cell_0.5_μm_thick_by_direct_absorption_percent": 32.7}, "ground_state": {"method": "r²SCAN", "program": "dft", "energy_above_hull_meV_per_atom": 14, "magnetic_order": "ferrimagnetic"}, "notes_on_the_results": {"notes": ["Every transition is moved up by 0.90 eV, which makes the least direct gap 1.28 eV, as in HSE06. That is also its band gap.", "The transition across r²SCAN's least direct gap, at the zone-boundary point k = (1, 0, 0), is weak: its Kane energy 2|p|²/m is 0.17 eV, as a mean over polarisations. The first transition at that point whose mean Kane energy is 1 eV or more lies 2.44 eV higher.", "Some polarisation reaches 1 per μm at 1.28 eV, and at 1.44 eV all of them do, a spread of 0.16 eV. The first polarisation lies at 4° from c and the last along a, 72° apart.", "Up to 8 eV, the mean ε₂, smoothed by 0.1 eV, has peaks of 11 at 2.3 eV and 9.5 at 4.9 eV.", "Light of 589 nm lies above the direct gap, so the index there is the real part of a complex one, which we haven't tested and which can change fast with the wavelength. The mean index doesn't rise from 656 nm to 486, where it is 3.80 and 2.61, so it has no Abbe number.", "Sunlight (AM1.5G) offers 36.2 mA/cm² above the band gap of 1.28 eV, of which a film 500 nm thick on a mirror, with no reflection at its front, absorbs 36.0. With only the radiative loss of a perfect absorber with that gap, a film's efficiency would be 32.7%. That is as uncertain as the absorption near the edge.", "The shift exceeds the gap that it corrects, so the strength of the absorption near the edge is uncertain. Where that absorption is strong, the index is uncertain too, even at long wavelengths. In a magnet one shift for all transitions is crude, and those within an ion's own shell, which colour many such crystals, are missing.", "The remaining notes are on the crystal's structure and ground state.", "The crystal's relaxation began in space group C2/m with 14 atoms in the primitive cell, and didn't keep that symmetry.", "Against the structure on which the magnetic orders were first compared, the lowest one's relaxation strains the crystal by up to 1.5% and shifts atoms by up to 0.32 Å.", "Without a U, the gap in r²SCAN of a compound with moments on an open d shell can be several times too narrow."]}, "run_times": {"this_property": ["HSE06 single point with band energies, 2 runs (14 atoms, 36 k-points, bands at 7 k-points, spin-polarised): 70 s to 2.2 min each on 16 vCPUs (Intel Xeon).", "PBEsol+U single point, 7 runs (14 atoms, 15 k-points, spin-polarised): 11 to 66 s each on 4 vCPUs, summing to 3.9 min.", "PBEsol+U search for the lowest filling of the orbitals (14 atoms, 15 k-points, spin-polarised, light settings): 2.9 min on 4 vCPUs (Intel Xeon).", "PBEsol+U single point (14 atoms, 15 k-points, spin-polarised): 6 s on 4 vCPUs (AMD EPYC).", "r²SCAN single point with independent-particle optics (14 atoms, 192 k-points, 96-point k-mesh for the optics, 138 bands, k·p interpolation between the k-points, spin-polarised): 2.0 min on 16 vCPUs (Intel Xeon).", "r²SCAN single point with independent-particle optics (14 atoms, 192 k-points, 1 k-point for the optics, 43 empty bands, spin-polarised): 78 s on 16 vCPUs (Intel Xeon).", "Together these used 2.2 vCPU-hours."]}}